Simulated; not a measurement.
{"formula": "AuRhF6", "space_group": "R-3", "property": "electric field gradients and quadrupole couplings", "method": {"name": "r²SCAN", "program": "dft", "known_error": "These runs use the DFT code's usual PAW data, as the ground state did."}, "notes": ["The gradients are for atoms at rest. Vzz is the tensor's principal value of largest size. A coupling is the size of eQVzz/h, for the isotope's tabulated quadrupole moment Q (Stone, IAEA, INDC(NDS)-0833, 2021).", "Spin–orbit coupling is left out, which can move the gradients at and beside Au. In our tests it moved some heavy elements' by next to nothing, and Bi's in Bi₂Se₃ by over half.", "The gradients are those of the magnetic state, whose order, uneven filling of the orbitals or slight distortion can give a site a gradient or an asymmetry that the structure's symmetry forbids. Where it makes a site's atoms differ, the largest is given. An NQR line leaves out the hyperfine field of that order, which would split it.", "The remaining notes are on the crystal's structure and ground state.", "The magnetic orders were compared without spin–orbit coupling, which is strong on Rh, and can change which is lowest.", "r²SCAN can choose the wrong magnetic order, or give one to a crystal that really has none."], "caution": "The crystal's structure or ground state is in some doubt; see the notes after the results.", "values": {"sites": {"Au": {"Vzz_1e21_V_per_m2": -2.08, "asymmetry": 0.0, "Vzz_axis": "along c", "isotope": "197Au", "quadrupole_coupling_size_MHz": 27.5, "highest_NQR_line_MHz": 13.8}, "Rh": {"Vzz_1e21_V_per_m2": -4.28, "asymmetry": 0.0}, "F": {"Vzz_1e21_V_per_m2": 18.0, "asymmetry": 0.62}}}, "structure": {"cell": {"a": 5.013, "c": 14.342}, "sites": [["Au", "3a", 0, 0, 0], ["Rh", "3b", 0, 0, 0.5], ["F", "18f", 0.0126, 0.3225, 0.4212]], "relaxed_in": "r²SCAN", "starting_structure": "a calculated one, made by putting other elements into a structure from the Materials Project or the Crystallography Open Database and relaxing it with the learned potential PET-OMat"}, "ground_state": {"method": "r²SCAN", "program": "dft", "energy_above_hull_meV_per_atom": 51, "magnetic_order": "ferromagnetic"}, "notes_on_the_results": {"notes": ["By Löwdin's projections in the DFT code, Au's d orbitals hold 8.99 electrons, and dxy + dx²−y² − (dxz + dyz)/2 − dz² is 0.00, with z along the axis of Vzz. These counts move charge from anions to cations, so they compare only between sites with like neighbours, and to about 0.03 electron. A positive imbalance makes Vzz more positive, but uneven p orbitals, which aren't counted, often outweigh it.", "The gradient at Au is less sure than the known error says. Those of linear gold(I) were 11 to 38% too small, and those of square-planar gold(III) up to 1.9 mm/s off, most of all where the measured one is near zero.", "The remaining notes are on the crystal's structure and ground state.", "Without a U, the gap in r²SCAN of a compound with moments on an open d shell can be several times too narrow."]}, "run_times": {"this_property": ["r²SCAN single point with electric field gradients (8 atoms, 8×8×8 k-mesh, spin-polarised): 42 s on 4 vCPUs (Intel Xeon).", "r²SCAN single point (8 atoms, 8×8×8 k-mesh, spin-polarised): 26 s on 4 vCPUs (AMD EPYC).", "Together these used 4.5 vCPU-minutes."]}}